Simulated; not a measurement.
{"formula": "TbScGe2O7", "space_group": "C2", "property": "band gap", "method": {"name": "HSE06, without phonons or spin–orbit coupling", "program": "our DFT code", "known_error": "In our tests on crystals other than halides to which it gave 4 to 6 eV, HSE06 missed 14 measured band gaps by 0.4 eV on average, nearly always too narrow, and 28 edges of absorption by as much, either way."}, "notes": ["Real 4f levels can lie within the gap, and absorb light below it.", "The remaining notes are on the crystal's structure and ground state.", "Tb is calculated as trivalent, with its 4f electrons held in the core, so their moment and levels are left out. Its PAW file is pslibrary's, regenerated with an added f projector that was set by agreement with VASP."], "values": {"band_gap_eV": 5.87, "gap_type": "direct", "valence_top_at": "Γ", "conduction_bottom_at": "Γ", "least_direct_gap_eV": 5.87}, "structure": {"cell": {"a": 6.846, "b": 8.821, "c": 4.879, "beta": 101.25}, "sites": [["Tb", "2a", 0, 0, 0], ["Sc", "2a", 0, 0.607, 0], ["Ge", "4c", 0.2279, 0.2902, 0.415], ["O", "2b", 0, 0.2299, 0.5], ["O", "4c", 0.1033, 0.7979, 0.2687], ["O", "4c", 0.2132, 0.4565, 0.2181], ["O", "4c", 0.2361, 0.6344, 0.792]], "relaxed_in": "r²SCAN", "starting_structure": "a calculated one from the Alexandria database"}, "ground_state": {"method": "r²SCAN", "program": "our DFT code", "energy_above_hull_meV_per_atom": 5, "band_gap_eV": 4.75, "magnetic_order_without_4f_moments": "none"}, "notes_on_the_results": {"notes": ["The remaining notes are on the crystal's structure and ground state.", "Tb's filled 4f level can really lie above the anions' bands, and narrow the gap greatly. Tb₂O₃'s measured optical gap is 3.8 eV (quoted by Gillen et al., arXiv:1208.0503), while in our test HSE06 gave 5.1 with Tb's 4f shell frozen."]}, "run_times": {"this_property": ["Our DFT code, HSE06 single point with band energies (11 atoms, 36 k-points, bands at 4 k-points): 32 s on 16 vCPUs (Intel Xeon)."]}}